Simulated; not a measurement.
{"formula": "Y2TeO6", "space_group": "P321", "property": "lattice thermal conductivity", "of": {"temperature_K": 300}, "method": {"name": "harmonic phonons by finite displacements in r²SCAN", "program": "Our DFT code for the forces and phonopy 4.13 for the interpolation, with our own scripts for the force constants and sums", "known_error": "In our tests of r²SCAN, 11 of 136 crystals with a measured structure had an imaginary mode, and in 7 crystals whose lowest mode was at 20i to 73i cm⁻¹, VASP's lay within 9 cm⁻¹ of it."}, "notes": ["The values leave out spin–orbit coupling.", "The remaining notes are on the crystal's structure and ground state.", "The gap in r²SCAN is typically 20 to 30% too narrow, by our tests."], "caution": "Some of these results are doubtful; see the notes after them.", "structure": {"cell": {"a": 9.063, "c": 5.189}, "sites": [["Y", "3e", 0.3822, 0, 0], ["Y", "3f", 0.719, 0, 0.5], ["Te", "1a", 0, 0, 0], ["Te", "2d", "1/3", "2/3", 0.5034], ["O", "6g", 0.0767, 0.1991, 0.2109], ["O", "6g", 0.1336, 0.5892, 0.2909], ["O", "6g", 0.2269, 0.4651, 0.7172]], "relaxed_in": "r²SCAN", "starting_structure": "a calculated one from the Alexandria database"}, "values": {"conductivity_W_per_m_K": null}, "ground_state": {"method": "r²SCAN", "program": "our DFT code", "energy_above_hull_meV_per_atom": 12, "magnetic_order": "none"}, "notes_on_the_results": {"notes": ["No conductivity was calculated, since the Boltzmann equation needs every phonon to be real.", "There are imaginary modes at 1 of the 5 wavevectors that were calculated. The lowest calculated mode is 29i cm⁻¹ at K. It has 42% of its kinetic energy on O, 33% on Y and 25% on Te. O moves furthest. So the crystal would distort at 0 K, unless zero-point motion prevents it. Heat can make such a structure stable, which harmonic phonons can't show.", "The remaining notes are on the crystal's structure and ground state.", "The crystal lies 12 meV per atom above another structure of this formula, a measured one (COD 2213598) in space group P2_12_12_1."]}, "run_times": {"this_property": ["Our DFT code, r²SCAN single point, 2 runs (27 atoms): 30 s (72 k-points) and 30 s (60 k-points) on 4 vCPUs (AMD EPYC).", "Our DFT code, r²SCAN single point, 157 runs: from 15 s (27 atoms, 72 k-points) to 59 s (81 atoms, 20 k-points) on 16 vCPUs, summing to 88 min.", "Our DFT code, r²SCAN DFPT permittivity and Born charges with their ground state (27 atoms, 36 k-points, further k-points of its own for the field's response): 18 s on 16 vCPUs (AMD EPYC).", "phonopy, phonon spectrum and thermal properties from given force constants (27 atoms): 9 s on 4 vCPUs (AMD EPYC).", "phonopy, phonon density of states from given force constants (27 atoms): 4 s on 4 vCPUs (AMD EPYC).", "Together these used 24 vCPU-hours."]}}